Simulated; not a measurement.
{"formula": "Y2CSe", "space_group": "P6_3/mmc", "property": "elastic stiffness", "method": {"name": "r²SCAN, from the stresses under strains of about 1% with the atoms relaxed, at 0 K", "program": "dft", "known_error": "In our tests of r²SCAN on semiconductors and insulators without moments, the bulk modulus was typically 6% from the measured one (167 crystals), and the shear modulus 4%, mostly too high (57). The strained cells have tetrahedra with Blöchl's correction."}, "notes": ["The constants are the independent ones, in Voigt's notation, with x along a and y in the plane of a and b.", "The first three moduli are a polycrystal's, as Hill's means of Reuss's and Voigt's bounds, and they give the sound speeds and the Debye temperature. The hydrostatic bulk modulus is a single crystal's, in the limit of zero pressure. The minimum conductivity is Cahill's estimate of what vibrations alone would carry in the same solid fully disordered, at high temperature, and isn't the crystal's.", "An elastically stable crystal can still have unstable vibrations."], "caution": "The crystal's structure or ground state is in some doubt; see the notes after the results.", "values": {"bulk_modulus_GPa": 104, "shear_modulus_GPa": 72.6, "young_modulus_GPa": 177, "poisson_ratio": 0.22, "elastically_stable": true, "elastic_constants_GPa": {"C11": 197, "C12": 58.7, "C13": 51.1, "C33": 217, "C44": 72.1}, "density_g_per_cm3": 5.49, "hydrostatic_bulk_modulus_GPa": 104, "bulk_modulus_bounds_GPa": [104, 104], "shear_modulus_bounds_GPa": [72.4, 72.7], "universal_anisotropy_index": 0.02, "bulk_over_shear_modulus": 1.43, "young_moduli_along_x_y_z_GPa": [173, 173, 197], "linear_compressibilities_along_x_y_z_per_TPa": [3.3, 3.3, 3.05], "longitudinal_sound_speed_km_per_s": 6.04, "transverse_sound_speed_km_per_s": 3.64, "mean_sound_speed_km_per_s": 4.02, "debye_temperature_K": 439, "minimum_lattice_thermal_conductivity_W_per_m_K": 0.99}, "structure": {"cell": {"a": 3.766, "c": 13.25}, "sites": [["Y", "4f", "1/3", "2/3", 0.6003], ["C", "2a", 0, 0, 0], ["Se", "2c", "1/3", "2/3", 0.25]], "relaxed_in": "r²SCAN", "starting_structure": "a calculated one from the Open Quantum Materials Database"}, "ground_state": {"method": "r²SCAN", "program": "dft", "energy_above_hull_meV_per_atom": 12, "magnetic_order": "none"}, "notes_on_the_results": {"notes": ["The remaining notes are on the crystal's structure and ground state.", "The crystal lies 12 meV per atom above another structure of this formula, one from Alexandria in space group R-3m.", "In r²SCAN, a gap as narrow as this crystal's is often half the real one, or less."]}, "run_times": {"this_property": ["r²SCAN relaxation in a fixed cell for the elastic constants, 4 runs (8 atoms, 1,620 k-points): from 5 s (3 steps) to 68 s (4 steps) on 16 vCPUs, summing to 2.1 min."]}}